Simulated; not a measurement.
{"formula": "NH4MgBr3", "space_group": "P6_3", "property": "Bader charges", "method": {"name": "r²SCAN+rVV10, with Bader's analysis of the density", "program": "our DFT code", "known_error": "In our tests on over 100 crystals, our DFT code's and VASP's mean charges of an element differed by 0.01 e in the median, and by about 0.3 e at most, in perchlorates, where our DFT code's match a calculation with all the electrons."}, "notes": ["A Bader charge is not an oxidation state: in a salt it's usually smaller, and in an alloy it also counts how the atoms share the space.", "Our own script averages the atoms' charges, and gives any maximum of the density on a bond between two like atoms of a non-metal or metalloid to those atoms.", "The remaining notes are on the crystal's structure and ground state.", "The gap in r²SCAN+rVV10 is typically 20 to 30% too narrow, by our tests."], "caution": "The crystal's structure or ground state is in some doubt; see the notes after the results.", "structure": {"cell": {"a": 7.41, "c": 6.5}, "sites": [["N", "2b", "1/3", "2/3", 0], ["H", "2b", "1/3", "2/3", 0.1576], ["H", "6c", 0.201, 0.6664, 0.9503], ["Mg", "2a", 0, 0, 0.1861], ["Br", "6c", 0.1202, 0.3251, 0.4349]], "relaxed_in": "r²SCAN+rVV10", "starting_structure": "a calculated one from the Alexandria database"}, "values": {"mean_charges_e": {"N": -1.15, "H": 0.49, "Mg": 1.71, "Br": -0.84}, "mean_basin_volumes_Å3": {"N": 17.2, "H": 3.2, "Mg": 5.8, "Br": 39.4}}, "ground_state": {"method": "r²SCAN+rVV10", "program": "our DFT code", "energy_above_hull_meV_per_atom": 8, "magnetic_order": "none"}, "notes_on_the_results": {"notes": ["The remaining notes are on the crystal's structure and ground state.", "The crystal's relaxation moved far from the starting structure."]}, "run_times": {"this_property": ["Our DFT code, r²SCAN+rVV10 single point with Bader charges (18 atoms, 150 k-points): 29 s on 4 vCPUs (Intel Xeon)."]}}